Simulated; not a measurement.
{"formula": "Pd8Sn2Sb", "space_group": "C2/m", "property": "optical response and colour of a metal", "method": {"name": "r²SCAN", "program": "dft", "known_error": "In our tests on 21 metals, its reflectance near 633 nm missed the measured one by 4 percentage points in the median, but by 19 to 28 in copper, TiN and AuAl₂, and in an earlier test by 38 in VN."}, "notes": ["The spectrum is that of independent particles, without local fields or spin–orbit coupling. The free electrons' damping isn't calculated, but taken as 0.1 eV. The transitions between bands are smeared by 0.1 eV, and their lifetimes, which would smooth peaks and dips, are left out.", "A reflectance is a flat surface's at normal incidence, and the colour is that of its mirror reflection in daylight. They and ε are means over polarisations. The film is free-standing and has that mean ε, and the sunlight is AM1.5G. The sphere is far smaller than the wavelength, and a value for a range is a mean over photon energy.", "The lowest plasmon is taken as the first energy at which ε₁ rises through zero with an ε₂ under 2, or under 5 if that zero is sharp."], "values": {"unscreened_plasma_energy_of_free_electrons_eV": 5.23, "least_unscreened_plasma_energy_over_polarisations_eV": 4.64, "polarisation_of_plasmon_and_onset": "in the direction in which the crystal conducts best", "lowest_plasmon_eV": null, "interband_onset_eV": null, "reflectance_percent": {"450 nm": 49, "550 nm": 51, "633 nm": 55, "650 nm": 55}, "permittivity_at_633_nm": {"ε1": -4.0, "ε2": 14}, "interband_ε2": {"0.5 eV": 62, "0.75 eV": 38, "1 eV": 29, "1.25 eV": 19, "1.5 eV": 15, "2 eV": 13, "3 eV": 9.6, "5 eV": 6.6}, "plasmonic_quality_−ε1/ε2_at_633_nm": 0.29, "colour_CIELAB": {"L*": 77, "a*": 1, "b*": 3, "C*": 3}, "sunlight_absorbed_by_an_opaque_piece_percent": 37, "daylight_through_a_10_nm_film_percent": 32, "width_of_hyperbolic_range_eV": 0.0, "absorption_of_a_small_sphere_in_water_um2_per_um3": {"400 to 700 nm": 22, "700 to 1350 nm": 6.1}, "mean_interband_ε2_from_800_to_2500_nm": 29}, "structure": {"cell": {"a": 14.685, "b": 4.186, "c": 6.244, "beta": 107.31}, "sites": [["Pd", "4i", 0.0912, 0, 0.4527], ["Pd", "4i", 0.1694, 0, 0.9288], ["Pd", "4i", 0.3311, 0, 0.7648], ["Pd", "4i", 0.4707, 0, 0.2482], ["Sn", "4i", 0.3009, 0, 0.3282], ["Sb", "2a", 0, 0, 0]], "relaxed_in": "r²SCAN", "starting_structure": "a calculated one from the Alexandria database"}, "ground_state": {"method": "r²SCAN", "program": "dft", "energy_above_hull_meV_per_atom": 42, "magnetic_order": "none"}, "notes_on_the_results": {"notes": ["The free electrons' plasma energy is 5.23 eV (5.7 perpendicular to the ab plane, 5.3 along b and 4.6 along a). The plasmon is given for light polarised in the direction in which the crystal conducts best. That polarisation's ε₁ first rises through zero at 5.37 eV, but with an ε₂ of 5.8 that is too damped to count as a plasmon. That polarisation has no plasmon up to 24 eV.", "For light polarised in the direction in which the crystal conducts best, the ε₂ of the transitions between bands is already over 1 at 0.3 eV, the lowest energy that is looked at, so no onset is given.", "At 633 nm, depending on the polarisation, the reflectance runs from 53 to 58%, a contrast of 5 points.", "The absorption of a small sphere of it in water has no strong, clear peak between 0.5 and 5 eV, but rises to 63 μm² per μm³ by 5 eV. The sphere's plasmon needs ε₁ near −3.5 and a small ε₂.", "From 3.68 eV to 6.40 eV, ε₁ is negative for one polarisation and positive for another, and that is the widest of several such stretches. But to count as hyperbolic it has to be larger in size than ε₂ in both, and no such range is 0.05 eV wide. Within that stretch it comes nearest at 4.76 eV, where ε is −0.65 + 7.2i at 50° from a and 0.62 + 6.9i along b."]}, "run_times": {"this_property": ["r²SCAN single point with independent-particle optics (11 atoms, 360 k-points, 180-point k-mesh for the optics, 190 bands, k·p interpolation between the k-points): 76 s on 16 vCPUs (Intel Xeon)."]}}